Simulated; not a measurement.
{"formula": "MnGaGe", "space_group": "I4/mmm", "property": "magnetic moments under pressure", "method": {"name": "r²SCAN, from cells of slightly less and more volume with the shape and atoms relaxed, at 0 K", "program": "dft", "known_error": "In our tests of r²SCAN on three strongly magnetic metals, the net moment's fall with pressure was within 12% of the measured one in two of them, but three times too small in YFe₂, and in 29 crystals whose d ln m/d ln V was 1 or more, another meta-GGA found no magnetic order in half, and typically differed by a factor of two in the rest."}, "notes": ["r²SCAN can give V, Cr or Mn moments that are too large, or that the real metal lacks, and may then make it far too soft. In one test, on ten metals in which a third or more of the atoms were of those elements and had at least 1 μB, three bulk moduli were 24 to 43% below the measured ones, and the rest within 18%.", "The remaining notes are on the crystal's structure and ground state.", "r²SCAN can give a metal moments that are too large, or that the real one lacks, and can choose the wrong order.", "r²SCAN's large moments on Mn made several metals' volumes over 5% too large in our tests."], "caution": "Some of these results are doubtful; see the notes after them.", "structure": {"cell": {"a": 4.016, "c": 11.774}, "sites": [["Mn", "4c", 0, 0.5, 0], ["Ga", "4e", 0, 0, 0.1464], ["Ge", "4e", 0, 0, 0.3577]], "relaxed_in": "r²SCAN", "starting_structure": "a calculated one from the Alexandria database"}, "values": {"log_moment_slope_with_log_volume": 1.3, "hydrostatic_bulk_modulus_GPa": 56.2}, "ground_state": {"method": "r²SCAN", "program": "dft", "energy_above_hull_meV_per_atom": 51, "magnetic_order": "ferromagnetic", "kind_of_order_is_decided_in_this_method": false}, "notes_on_the_results": {"notes": ["With 2% less and more volume (steps of 0.02 in ln V), and the shape and atoms relaxed, in the same magnetic order, the pressure changes by +1.19 and −1.06 GPa, which is a bulk modulus of 56.2 GPa. Each 1% of volume changes a by 0.47% and c by 0.06%.", "The integral of the spin density's size, which is 1.22 μB per atom, changes by −2.66% when squeezed and by +2.53% when stretched, so d ln m/d ln V is 1.30. The net moment changes by −0.104 and +0.089 μB per formula unit.", "Its elastic constants give a hydrostatic bulk modulus of 50.7 GPa instead, so the modulus and any slopes are rough.", "The remaining notes are on the crystal's structure and ground state.", "Another structure of this formula, one from the Materials Project in space group P4/nmm, lies 10 meV per atom below the crystal.", "The magnetic order is undecided, since the lowest states are too close to rank with confidence."]}, "run_times": {"this_property": ["r²SCAN relaxation in a fixed cell, 7 runs (6 atoms, 864 k-points, spin-polarised): from 9 s (1 step) to 13 s (3 steps) on 16 vCPUs (AMD EPYC), summing to 75 s."]}}